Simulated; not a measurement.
{"film": "hydrogenated amorphous carbon (a-C:H) with 36% H", "guest": "Al", "method": "Plane-wave PAW DFT in our DFT code, at Γ, in fixed periodic cells with one added atom of the guest. Many starts were proposed by a learned potential, and r²SCAN found every structure here, with a cutoff of 330 eV, coarse grids and a held total spin. Energies are single points at those structures, with a free spin and the program's search for lower electronic states, in r²SCAN, r²SCAN+rVV10 and PBEsol at 570 eV, and in HSE06 and DD-PBE0 at 510 eV. (The cutoffs are smooth, and the program's warnings quote their upper ends, 10% higher.) Another method may prefer another site, spin or path than r²SCAN's. DD-PBE0 is PBE0 with 1/ε∞ of exact exchange, here 0.27. A full shell with a wide gap was tested for a magnetic state only in r²SCAN. There is no spin–orbit coupling, and no thermal or zero-point term. A cell's highest filled and lowest empty Kohn–Sham levels are given where they lie at the guest, shifted for its images, which can put them outside the gap.", "cells": "The film is modelled by 5 periodic cells, with no surface, which were chosen from 12 for a low energy and a wide gap. Each was built from chosen groups, with no dangling bond, by Wooten, Winer and Weaire's bond switching on our own rough springs, at a chosen 1.75 g/cm³, so its chemistry is assumed, and a deposited film has more defects. The learned potential PET-MAD-S 1.6 then relaxed each, with or without a brief anneal, and kept whichever of 20 or more local disturbances lowered it, and r²SCAN+rVV10 relaxed it to zero stress. This record uses 2 of them.", "check_against_measurements": "We found no measured energy of solution or charge level to check these against. Ten ions' bonds in silica, two silicate glasses and As₂Se₃ were a mean of 3.7% from those in X-ray absorption, and mostly too long, which missed our mark of 3%. The measured ions have compensating charges nearby, which these lack, and six are in a glass of another composition.", "known_errors": "Cells scatter by a median 0.14 eV, and in 10 trials another seed's first search moved the stablest energy by a mean of 0.15 eV (each about 6% of a typical one), and at worst by 0.65 eV. In cells four times as large, 9 energies at charge +1 moved by a mean of 0.02 eV (about 1%), 16 at +2 by 0.10 eV (2%), and 10 at higher charges by 0.25 eV (5%), and at worst by 0.53 eV. About a tenth of charged sites have a potential that is centred away from the guest, and can be further off. VASP's r²SCAN, at the same structures, differed from 21 energies of solution by a mean of 0.04 eV (1.5%). A search twice as hard found a site over 0.1 eV lower for 16 of 81 charges, and ended that much higher for 3. Real films have rarer and deeper sites, and other defects, than a few small cells do, and their density may differ.", "film_alone": {"atoms_in_a_cell": {"C": 96, "H": 54}, "density_g_per_cm3": 1.75, "r²SCAN_permittivity_at_Γ_as_a_median_of_three_cells": {"static": 3.82, "optical": 3.73}, "gap_at_Γ_eV": {"r²SCAN": 2.42, "r²SCAN+rVV10": 2.41, "PBEsol": 2.22, "HSE06": 3.15, "DD-PBE0": 4.03}}, "definitions": "An energy of solution is that of moving one atom from its own crystal (fcc Al, relaxed in each semilocal method on a dense mesh), or from the vacuum, to the lowest site found in a cell. Any electrons go to or from the middle of that method's gap. A real contact sets another Fermi level, and each eV higher adds the charge × 1 eV, so a negative energy needn't mean that the metal dissolves. A charge is the whole cell's, and needn't be the guest's oxidation state. Its images are corrected by Kumagai and Oba's scheme. Charges from 0 to +2 were tried. A learned potential relaxed over 100 starts in a cell, in its voids and its bonds, and at each charge r²SCAN relaxed the lowest few and some others. In cell 1 r²SCAN also started from low sites found there for Ni. The guest replaces no atom, so a slow reaction with the film could end lower. A charge has values only if r²SCAN leaves no loose electron, hole or spin in the film in at least half of the cells, though the film's own bonds may take up or give a pair of electrons. A level under 0 or over the gap lies in a band. Two of the film's atoms count as bonded up to 0.33 Å over their covalent radii's sum, unless both are Si, Ge, B or P and they share two or more N, O or C neighbours. A bond is listed as broken or made only if their distance also changes by over 0.5 Å, and a metal's contacts with metals, Si or Ge aren't listed.", "stablest_charge_at_mid-gap": {"r²SCAN": "0", "r²SCAN+rVV10": "0", "PBEsol": "0", "HSE06": "0", "DD-PBE0": "0"}, "references'_moments_μB": {"the_free_atom": 1.0}, "mean_charge_levels_over_the_valence_edge_eV": {"r²SCAN+rVV10": {"+1/0": 0.22}, "PBEsol": {"+1/0": 0.44}, "HSE06": {"+1/0": 0.59}, "DD-PBE0": {"+1/0": 0.98}}, "methods_agree_on": {"the_stablest_charge": true, "the_sign_from_its_crystal": true, "the_sign_from_the_free_atom": true}, "by_charge": {"0": {"mean_from_its_crystal_eV": {"r²SCAN+rVV10": 0.97, "PBEsol": 1.12}, "mean_from_the_free_atom_eV": {"r²SCAN+rVV10": -2.77, "PBEsol": -2.69, "HSE06": -2.22, "DD-PBE0": -2.22}, "r²SCAN_lowest_sites": {"cell 1": {"film's_bonds_changed": {"broken": {"C–H": 1}}, "neighbours_Å": "H 1.58, C 2.02, C 2.04, C 2.27, C 2.28", "guest's_Bader_charge_e": 2.26, "cell's_moment_μB": 1.0, "guest's_Hirshfeld_moment_μB": 0.13, "highest_filled_level": {"over_the_film's_valence_edge_eV": 0.71, "share_on_the_guest": 0.09}, "lowest_empty_level": {"over_the_film's_valence_edge_eV": 2.08, "share_on_the_guest": 0.12}}, "cell 2": {"from_its_crystal_eV": -0.11, "film's_bonds_changed": {"broken": {"C–H": 2}, "made": {"C–H": 2, "C–C": 1}}, "neighbours_Å": "C 1.99, C 2.02, C 2.12", "guest's_Bader_charge_e": 2.27, "cell's_moment_μB": 1.0}}}, "+1": {"mean_from_its_crystal_eV": {"r²SCAN+rVV10": 1.95, "PBEsol": 1.79}, "mean_from_the_free_atom_eV": {"r²SCAN+rVV10": -1.79, "PBEsol": -2.02, "HSE06": -1.22, "DD-PBE0": -1.19}, "r²SCAN_lowest_sites": {"cell 1": {"charge_correction_in_that_eV": 0.48, "film's_bonds_changed": {"broken": {"C–H": 2}, "made": {"C–H": 2}}, "neighbours_Å": "C 2.23, C 2.42, C 2.46", "guest's_Bader_charge_e": 1.23, "cell's_moment_μB": 0, "atoms_within_3.6_Å_of_the_guest_xyz": "C 1.32 -0.05 -1.79; H -0.78 2.11 0.34; C 0.30 -1.67 1.72; C -1.79 -0.62 -1.57; H -0.76 -1.85 1.53; C 1.16 -2.21 0.80; H 1.85 0.90 -1.76; C -1.13 0.33 -2.44; H -1.39 0.16 2.44; C 2.00 -1.23 -1.56; H 1.82 2.12 0.46; C 0.19 -0.25 -2.85; C -1.28 -1.87 -1.87; C -2.87 -0.13 -0.74; H -2.46 1.17 1.38; C 0.76 -3.10 -0.41; C 1.14 -2.44 -1.82; H 2.23 -2.15 1.02; C -0.04 -1.81 -2.73; C -0.80 3.21 0.27; H -3.27 -0.77 0.03; H 0.16 2.52 -2.31; C 0.59 -1.25 3.13; H 1.32 2.41 2.13; C -3.26 1.16 -0.84; C 1.67 2.90 1.22; H 0.84 0.90 3.35"}, "cell 2": {"from_its_crystal_eV": 1.04, "charge_correction_in_that_eV": 0.42, "film's_bonds_changed": {"broken": {"C–H": 2}, "made": {"C–H": 2, "C–C": 1}}, "neighbours_Å": "C 2.00, C 2.02, C 2.12", "guest's_Bader_charge_e": 2.27, "cell's_moment_μB": 0}}}}, "charges_with_no_value": {"+2": "In r²SCAN a hole lies in the film, or in a new bond between its anions, in most or all of the cells."}, "doubts": ["Some of these results are doubtful; see the notes after them."], "notes_on_the_results": {"doubts": ["No lower charge than the stablest was tried.", "At charge 0 in cell 1, a site that was lower only by the film's own settling was passed over.", "At charge 0 in cell 1, the film ends 1.11 eV lower in r²SCAN once the guest is taken out again, and that gain isn't counted.", "At charge 0 in cell 2, in PBEsol, much of the spin lies in the film, away from the guest.", "At charge 0 in cell 2, the charge may only just stay at the guest, as it didn't in the search's first look, which can have been at another site.", "At charge +1 in cell 1, the film ends 2.14 eV lower in r²SCAN once the guest is taken out again, and that gain isn't counted.", "At charge +1 in cell 2, in r²SCAN, r²SCAN+rVV10, PBEsol, HSE06 and DD-PBE0, a hole lies in the film, or in a new bond between its anions.", "At charge +1 in cell 2, the program questions the state or energy in HSE06 and DD-PBE0 (gap_may_close)."]}, "run_times": ["the guest's starting places, by geometry alone, 2 runs: 14 to 16 s each on 4 vCPUs (AMD EPYC).", "relaxations with a learned potential, and not DFT, 12 runs (151 atoms): 7 to 32 s each on one shared H100.", "relaxations at each charge, in r²SCAN at the searches' cutoff, in our DFT code, 2 runs (151 atoms): 427 to 783 s each on 8 vCPUs (AMD EPYC).", "relaxations at each charge, in r²SCAN at the searches' cutoff, in our DFT code, 4 runs (151 atoms): 47 to 90 s each on 4 vCPUs (AMD EPYC, AMD EPYC 9755).", "single points in r²SCAN, then r²SCAN+rVV10, then PBEsol, with the search for lower states, in our DFT code, 6 runs (150 to 151 atoms): 64 to 185 s each on 8 vCPUs (AMD EPYC).", "single points in HSE06, then DD-PBE0, with the search for lower states, in our DFT code, 6 runs (150 to 151 atoms): 14 to 29 s each on one H200.", "relaxations of the film with the guest taken out, in r²SCAN at the searches' cutoff, in our DFT code, 5 runs (150 atoms): 64 to 196 s each on 4 vCPUs (AMD EPYC).", "single points in r²SCAN, with the search for lower states, in our DFT code, 5 runs (150 atoms): 73 to 241 s each on 8 vCPUs (AMD EPYC, AMD EPYC 9755).", "the free atom in r²SCAN, in our DFT code (1 atoms): 227 s on 8 vCPUs (AMD EPYC).", "the free atom in r²SCAN+rVV10, in our DFT code (1 atoms): 298 s on 8 vCPUs (AMD EPYC).", "the free atom in PBEsol, in our DFT code (1 atoms): 52 s on 8 vCPUs (AMD EPYC).", "the free atom in HSE06, in our DFT code (1 atoms): 107 s on 8 vCPUs (AMD EPYC).", "the free atom in DD-PBE0, in our DFT code (1 atoms): 137 s on 8 vCPUs (AMD EPYC).", "the guest's own crystal, relaxed in r²SCAN, in our DFT code (1 atoms): 9 s on 8 vCPUs (AMD EPYC).", "the guest's own crystal, relaxed in r²SCAN+rVV10, in our DFT code (1 atoms): 8 s on 8 vCPUs (AMD EPYC).", "the guest's own crystal, relaxed in PBEsol, in our DFT code (1 atoms): 6 s on 8 vCPUs (AMD EPYC)."]}